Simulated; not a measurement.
{"formula": "Ga2AlCrSe6", "space_group": "C2/c", "property": "altermagnetism and spin splitting", "method": {"name": "r²SCAN", "program": "dft", "known_error": "Its classing of a given order agreed with a second analysis for all 137 antiferromagnets in our tests, so it is as sure as the calculated order and structure."}, "notes": ["The remaining notes are on the crystal's structure and ground state.", "r²SCAN can choose the wrong magnetic order, or give one to a crystal that really has none."], "caution": "The crystal's structure or ground state is in some doubt; see the notes after the results.", "structure": {"cell": {"a": 12.277, "b": 11.283, "c": 6.539, "beta": 100.63}, "sites": [["Ga", "8f", 0.1814, 0.0936, 0.2971], ["Al", "4e", 0, 0.7589, 0.25], ["Cr", "4e", 0, 0.4116, 0.25], ["Se", "8f", 0.1103, 0.4137, 0.6224], ["Se", "8f", 0.1228, 0.2676, 0.1004], ["Se", "8f", 0.1291, 0.091, 0.6302]], "relaxed_in": "r²SCAN", "starting_structure": "a calculated one from the Alexandria database"}, "values": {"is_altermagnet": false, "largest_spin_moment_within_a_sphere_μB": 2.92}, "ground_state": {"method": "r²SCAN", "program": "dft", "energy_above_hull_meV_per_atom": 79, "magnetic_order": "antiferromagnetic"}, "notes_on_the_results": {"notes": ["In the calculated order, spins are parallel out to 6.54 Å, and opposed in all of the Cr–Cr pairs at 7.37 Å and in all at 8.31 Å. The real crystal's pattern can be another.", "It isn't an altermagnet, since a translation takes one spin's atoms to the other's, which makes the two spins' bands the same at every k-point. None of the orders that were searched is one.", "The remaining notes are on the crystal's structure and ground state.", "Without a U, the gap in r²SCAN of a compound with moments on an open d shell can be several times too narrow."]}}